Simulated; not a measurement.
{"formula": "FeSiO3", "space_group": "P2_1/c", "property": "orbital make-up of the electronic states", "method": {"name": "r²SCAN+U (U = 2.5 eV on Fe), with Löwdin's projections of the states", "program": "our DFT code", "known_error": "In our tests on eleven compounds of Cr to Ni, VASP's U, which acts on other orbitals than our DFT code's, gave the d states 1 to 9 points more of the valence edge, in one made the lowest empty state another band's, and moved the d states' centre up by up to 0.4 eV and the anion's p down by up to 0.6 in the five where those were compared, while another choice of orbitals often changes a share by 10 to 60% of itself."}, "notes": ["Our DFT code projects the states on free atoms' orbitals, made orthogonal by Löwdin's method, and our own script averages over energy, so counts and shares are approximate.", "A shell's centre is the mean energy of the middle 80% of its filled states, over all its element's atoms, and its marks are the means around their 10% and 90% points. Its count includes its share of the bonds, so a formally empty shell has one too.", "What a shell has below the lowest energy that is counted, as in the 2s bands of N, O and F, is left out, so its count can be short.", "Energies are from the valence-band top, and states are counted down to −12 eV. A shell may have gaps between its marks, so its centre is a mean and needn't be a level. Weight in a distant band can pull a mark far out, and the centre too.", "The U lowers the filled states of the shell that it acts on and raises the empty ones, so these figures depend on its size.", "The shares of the highest filled and the lowest empty state are means over any states that are degenerate with them. Those within 0.3 eV can differ, since a flatter band nearby can outweigh that state.", "The remaining notes are on the crystal's structure and ground state.", "The measured crystal that matches it was made under high pressure, and may be only metastable at normal pressure.", "In our tests on oxides, the gap in r²SCAN with a U missed measured ones by 0.5 eV on average, and was about as often too wide as too narrow.", "r²SCAN+U can choose the wrong magnetic order, or give one to a crystal that really has none."], "caution": "Some of these results are doubtful; see the notes after them.", "values": {"filled_shells": {"Fe 3d": {"electrons_per_atom": 6.2, "centre_eV": -3.51, "lower_mark_eV": -6.4, "upper_mark_eV": -0.6}, "Si 3p": {"electrons_per_atom": 0.9, "centre_eV": -6.72, "lower_mark_eV": -9.0, "upper_mark_eV": -3.8}, "O 2p": {"electrons_per_atom": 5.2, "centre_eV": -5.01, "lower_mark_eV": -8.2, "upper_mark_eV": -2.5}}, "shares_within_0.3_eV_of_the_valence_band_top_percent": {"Fe 3d": 93, "O 2p": 6, "the rest": 1}, "shares_within_0.3_eV_of_the_conduction_band_bottom_percent": {"Fe 3d": 48, "O 2p": 4, "Si 3p": 1, "the rest": 47}, "shares_of_the_highest_filled_state_percent": {"Fe 3d": 93, "O 2p": 6, "the rest": 1}, "shares_of_the_lowest_empty_state_percent": {"Fe 3d": 14, "O 2p": 2, "Si 3p": 1, "the rest": 83}}, "structure": {"cell": {"a": 9.49, "b": 9.099, "c": 5.251, "beta": 103.27}, "sites": [["Fe", "4e", 0.243, 0.0125, 0.4697], ["Fe", "4e", 0.25, 0.6545, 0.4752], ["Si", "4e", 0.0527, 0.1665, 0.81], ["Si", "4e", 0.4531, 0.1612, 0.2469], ["O", "4e", 0.1044, 0.203, 0.1279], ["O", "4e", 0.123, 0.6659, 0.7655], ["O", "4e", 0.1319, 0.0197, 0.7471], ["O", "4e", 0.3724, 0.6587, 0.1875], ["O", "4e", 0.3718, 0.0051, 0.2097], ["O", "4e", 0.3942, 0.2318, 0.4932]], "relaxed_in": "r²SCAN+U (U = 2.5 eV on Fe)", "starting_structure": "a calculated one from the Materials Project"}, "ground_state": {"method": "r²SCAN+U", "program": "our DFT code", "energy_above_hull_meV_per_atom": 0, "magnetic_order": "antiferromagnetic"}, "notes_on_the_results": {"notes": ["The rest of the states lies in shells that aren't named, such as most elements' outer s, or in no orbital, as between the atoms. At the conduction-band bottom it is so large that the named shells are a poor description. Most metals' empty p shells aren't projected on, so their neighbours' counts and shares take in part of that weight.", "The remaining notes are on the crystal's structure and ground state.", "The electrons with a U may settle in several states, and this is the lowest that a search found in this cell."]}, "run_times": {"this_property": ["Our DFT code, r²SCAN+U single point with density of states (40 atoms, 45 k-points, 396-point k-mesh for the density of states, spin-polarised): 15 min on 16 vCPUs (AMD EPYC)."]}}